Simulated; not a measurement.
{"formula": "Li4PuO4", "space_group": "C2/m", "property": "magnetic ground state among collinear orders", "method": {"name": "r²SCAN+U (U = 1 eV on Pu)", "program": "dft", "known_error": "Our tests don't give its error for the magnetic order of a compound of Np or Pu, and it can choose the wrong order, or give one to a crystal that really has none."}, "notes": ["The moments are spins alone, and a site's is that within a sphere whose radius is about 0.4 of its atom's shortest bond.", "A label such as O1 counts that element's sites, in the structure's order.", "The values with spin–orbit coupling rest on a further run, with no atom moved and the spins started along c. All the others leave it out. A small change in an actinide's spin doesn't show that the coupling matters little.", "The moments on plutonium are the spins alone, without the orbital moment, which opposes the spin and is usually as large or larger. The real moments on plutonium, and their order, may be quite different, or they may vanish.", "With spin–orbit coupling a gap in r²SCAN+U is usually too narrow, so it needn't be nearer the real one than the gap without."], "caution": "Some of these results are doubtful; see the notes after them.", "structure": {"cell": {"a": 10.295, "b": 3.282, "c": 7.574, "beta": 124.14}, "sites": [["Li", "4i", 0.1992, 0, 0.8112], ["Li", "4i", 0.3542, 0, 0.6073], ["Pu", "2a", 0, 0, 0], ["O", "4i", 0.2196, 0, 0.3067], ["O", "4i", 0.4156, 0, 0.1183]], "relaxed_in": "r²SCAN+U (U = 1 eV on Pu)", "starting_structure": "a calculated one from the Alexandria database"}, "values": {"magnetic_order": "antiferromagnetic", "kind_of_order_is_decided_in_this_method": true, "net_moment_μB_per_formula_unit": 0.0, "site_moments_μB": {"Pu": [3.47, -3.47], "O1": [0.05, -0.05]}, "with_spin_orbit": {"sizes_of_spin_moments_μB": {"Pu": 3.31}}, "without_it_on_the_same_k_points": {"sizes_of_spin_moments_μB": {"Pu": 3.47}}, "list_of_orders": [{"order": "the ground state's order (spins opposed in all of the Pu–Pu pairs at 3.29 Å, half at 5.40 Å, half at 6.54 Å and none at 6.58 Å)", "energy_meV_per_magnetic_atom": -25}, {"order": "spins opposed in half of the Pu–Pu pairs at 3.29 Å, 1/4 at 5.40 Å, 1/4 at 6.54 Å and all at 6.58 Å", "energy_meV_per_magnetic_atom": -12.6}, {"order": "spins opposed in half of the Pu–Pu pairs at 3.29 Å, 3/4 at 5.40 Å, 3/4 at 6.54 Å and all at 6.58 Å", "energy_meV_per_magnetic_atom": -12.1}, {"order": "parallel spins", "energy_meV_per_magnetic_atom": 0}]}, "ground_state": {"method": "r²SCAN+U", "program": "dft", "energy_above_hull_meV_per_atom": 105}, "notes_on_the_results": {"notes": ["By their coarse meshes of k-points, the list's energies can be several meV off.", "Spins are opposed in all of the Pu–Pu pairs at 3.28 Å. The spins form alternating (1 1 −1) layers, 3.0 Å apart.", "This is the lowest state found from seven collinear starts. The list's distances and energies, per Pu, are from rougher runs with fewer k-points, on the structure relaxed from parallel spins. With the two compared states relaxed and with the full k-points, this state lies 25 meV per Pu below parallel spins. The list leaves out further states, from +0.5 up.", "The electrons with a U may settle in several states, and this is the lowest that a search found in this cell."]}}